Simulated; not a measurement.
{"series": "The ions of PH₃₋ₙEtₙ, in the gas", "what_changes": "the number of H ligands that Et replaces, n", "about": "These values are gathered from the members' own records, and the series may have further members that aren't given here. A pair of members is compared in the methods that have both. The methods disagree on it if two put it in opposite orders, each by more than any stated margin, and it's otherwise too close to tell if one is within that margin. Signs are counted likewise. A percentage is null where the mean size is within the margin. Agreement between methods doesn't show that they're right.", "quantities": [{"quantity": "the vertical ionisation energy, in eV", "methods_and_checks": ["Single points in PySCF, in a triple-zeta basis with diffuse functions (quadruple zeta for CCSD(T)), on ωB97X-D3(BJ) structures, with a shared spin–orbit shift and, unless the value is vertical, zero-point energy. A member may never have been made. The check that follows covers only the members that are marked as within it. On 58 measured vertical ionisation energies of main-group molecules (all closed-shell, and mostly halides, hydrides and organics), ωB97M-V is off by a mean of 0.14 eV (1.3%), which passes the limit of 3% that was set beforehand, as do its trends."], "members": [{"member": "PH3", "note": "It's within the check.", "ωB97M-V": 10.55, "PBE0-D3(BJ)": 10.45, "r²SCAN-D4": 10.41, "B2GP-PLYP-D3(BJ)": 10.44, "CCSD(T)": 10.56}, {"member": "PH2Et", "note": "It's within the check.", "ωB97M-V": 9.47, "PBE0-D3(BJ)": 9.31, "r²SCAN-D4": 9.24, "B2GP-PLYP-D3(BJ)": 9.38, "CCSD(T)": 9.52}, {"member": "PEt3", "note": "It's within the check.", "ωB97M-V": 8.26, "PBE0-D3(BJ)": 8.08, "r²SCAN-D4": 8.02, "B2GP-PLYP-D3(BJ)": 8.19, "CCSD(T)": 8.33}], "agreement": {"margin": 0.05, "all methods": {"on_each_member's_sign": {"agree": 3, "disagree": 0}, "on_each_pair's_order": {"agree": 3, "disagree": 0}}, "PBE0-D3(BJ) against ωB97M-V": {"on_each_member's_sign": {"agree": 3, "disagree": 0}, "on_each_pair's_order": {"agree": 3, "disagree": 0}, "mean_difference": -0.147, "mean_absolute_difference_as_percent_of_the_mean_size": 1.6, "mean_absolute_difference_in_changes_between_members_as_percent_of_their_mean_size": 3.5}, "r²SCAN-D4 against ωB97M-V": {"on_each_member's_sign": {"agree": 3, "disagree": 0}, "on_each_pair's_order": {"agree": 3, "disagree": 0}, "mean_difference": -0.203, "mean_absolute_difference_as_percent_of_the_mean_size": 2.2, "mean_absolute_difference_in_changes_between_members_as_percent_of_their_mean_size": 4.4}, "B2GP-PLYP-D3(BJ) against ωB97M-V": {"on_each_member's_sign": {"agree": 3, "disagree": 0}, "on_each_pair's_order": {"agree": 3, "disagree": 0}, "mean_difference": -0.09, "mean_absolute_difference_as_percent_of_the_mean_size": 1.0, "mean_absolute_difference_in_changes_between_members_as_percent_of_their_mean_size": 1.7}, "CCSD(T) against ωB97M-V": {"on_each_member's_sign": {"agree": 3, "disagree": 0}, "on_each_pair's_order": {"agree": 3, "disagree": 0}, "mean_difference": 0.0433, "mean_absolute_difference_as_percent_of_the_mean_size": 0.5, "mean_absolute_difference_in_changes_between_members_as_percent_of_their_mean_size": 2.6}}}, {"quantity": "the adiabatic ionisation energy, in eV", "methods_and_checks": ["Single points in PySCF, in a triple-zeta basis with diffuse functions (quadruple zeta for CCSD(T)), on ωB97X-D3(BJ) structures, with a shared spin–orbit shift and, unless the value is vertical, zero-point energy. A member may never have been made. Each ion has the lowest form that any start reached. Other isomers weren't searched for, and may lie lower. The check that follows covers only the members that are marked as within it. On 34 measured adiabatic ionisation energies of main-group molecules (mostly small hydrides, halides and alkyls, and none of Ga, In, Sn or Zn), ωB97M-V is off by a mean of 0.16 eV (1.6%), which passes the limit of 3% that was set beforehand, as do its trends."], "members": [{"member": "PH3", "ωB97M-V": 9.85, "PBE0-D3(BJ)": 9.72, "r²SCAN-D4": 9.68, "B2GP-PLYP-D3(BJ)": 9.68, "CCSD(T)": 9.81}, {"member": "PH2Et", "ωB97M-V": 8.82, "PBE0-D3(BJ)": 8.65, "r²SCAN-D4": 8.59, "B2GP-PLYP-D3(BJ)": 8.69, "CCSD(T)": 8.84}, {"member": "PEt3", "ωB97M-V": 7.53, "PBE0-D3(BJ)": 7.3, "r²SCAN-D4": 7.25, "B2GP-PLYP-D3(BJ)": 7.42, "CCSD(T)": 7.58}], "agreement": {"margin": 0.05, "all methods": {"on_each_member's_sign": {"agree": 3, "disagree": 0}, "on_each_pair's_order": {"agree": 3, "disagree": 0}}, "PBE0-D3(BJ) against ωB97M-V": {"on_each_member's_sign": {"agree": 3, "disagree": 0}, "on_each_pair's_order": {"agree": 3, "disagree": 0}, "mean_difference": -0.177, "mean_absolute_difference_as_percent_of_the_mean_size": 2.0, "mean_absolute_difference_in_changes_between_members_as_percent_of_their_mean_size": 4.3}, "r²SCAN-D4 against ωB97M-V": {"on_each_member's_sign": {"agree": 3, "disagree": 0}, "on_each_pair's_order": {"agree": 3, "disagree": 0}, "mean_difference": -0.227, "mean_absolute_difference_as_percent_of_the_mean_size": 2.6, "mean_absolute_difference_in_changes_between_members_as_percent_of_their_mean_size": 4.7}, "B2GP-PLYP-D3(BJ) against ωB97M-V": {"on_each_member's_sign": {"agree": 3, "disagree": 0}, "on_each_pair's_order": {"agree": 3, "disagree": 0}, "mean_difference": -0.137, "mean_absolute_difference_as_percent_of_the_mean_size": 1.6, "mean_absolute_difference_in_changes_between_members_as_percent_of_their_mean_size": 2.6}, "CCSD(T) against ωB97M-V": {"on_each_member's_sign": {"agree": 3, "disagree": 0}, "on_each_pair's_order": {"agree": 3, "disagree": 0}, "mean_difference": 0.01, "mean_absolute_difference_as_percent_of_the_mean_size": 0.4, "mean_absolute_difference_in_changes_between_members_as_percent_of_their_mean_size": 3.9}}}, {"quantity": "the peak of the total cross section for ionisation by electrons, in Å²", "methods_and_checks": ["The binary-encounter-Bethe (BEB) model, on PySCF's Hartree–Fock orbitals with its threshold moved to DFT's ionisation energy, or on G₀W₀'s levels from ωB97X-D3(BJ). Both have core potentials beyond Ne. On 13 measured peak cross sections of main-group molecules (etchants, CO2 and halides of Si, Ga, Ge and Sn), BEB on Hartree–Fock's levels is off by a mean of 1.54 Å² (20.6%), and it misses the limits that were set beforehand (20% in values, 50% in their differences, and 85% of those with the right sign). On those 13, BEB on G₀W₀'s levels is off by 22.7%, and misses the limits too. On 7 more (alcohols, oxides of nitrogen and C2H2), which are too few to judge, the two are off by 12.5% and 20.6%, or 16.1% and 19.5% with a rough value for SiMe4."], "members": [{"member": "PH3", "BEB on Hartree–Fock's levels": 4.86, "BEB on G₀W₀'s levels": 5.08}, {"member": "PH2Et", "BEB on Hartree–Fock's levels": 9.85, "BEB on G₀W₀'s levels": 10.7}, {"member": "PEt3", "BEB on Hartree–Fock's levels": 20.2, "BEB on G₀W₀'s levels": 22.5}], "agreement": {"BEB on G₀W₀'s levels against BEB on Hartree–Fock's levels": {"on_each_member's_sign": {"agree": 3, "disagree": 0}, "on_each_pair's_order": {"agree": 3, "disagree": 0}, "mean_difference": 1.12, "mean_absolute_difference_as_percent_of_the_mean_size": 9.7, "mean_absolute_difference_in_changes_between_members_as_percent_of_their_mean_size": 13.6}}}, {"quantity": "the mean static electronic polarisability, in Å³", "methods_and_checks": ["ωB97M-V without its VV10 term, in PySCF, with all electrons in x2c-TZVPPall and diffuse functions. The polarisability is the electronic part alone, from the dipole in small static fields. The check that follows covers only the members that are marked as within it. On 16 measured polarisabilities (of hydrides, halides, three metallocenes and OsO4), ωB97M-V is off by a mean of 0.31 Å³ (3.6%), which passes the limit of 6% that was set beforehand, as do its trends."], "members": [{"member": "PH3", "note": "It's within the check.", "ωB97M-V": 4.53}, {"member": "PH2Et", "ωB97M-V": 8.15}, {"member": "PEt3", "ωB97M-V": 15.7}]}]}